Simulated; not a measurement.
{"formula": "AgAu2Zn2", "space_group": "P4/mbm", "property": "Bader charges", "method": {"name": "r²SCAN, with Bader's analysis of the density", "program": "our DFT code", "known_error": "In our tests on over 100 crystals, our DFT code's and VASP's mean charges of an element differed by 0.01 e in the median, and by about 0.3 e at most, in perchlorates, where our DFT code's match a calculation with all the electrons."}, "notes": ["A Bader charge is not an oxidation state: in a salt it's usually smaller, and in an alloy it also counts how the atoms share the space.", "Our own script averages the atoms' charges, and gives any maximum of the density on a bond between two like atoms of a non-metal or metalloid to those atoms.", "Electrons between the atoms, as in an electride, count as an atom's unless the density has a maximum there.", "The values leave out spin–orbit coupling."], "values": {"mean_charges_e": {"Ag": 0.11, "Au": -0.64, "Zn": 0.58}, "mean_basin_volumes_Å3": {"Ag": 18.5, "Au": 20.2, "Zn": 12.0}}, "structure": {"cell": {"a": 7.492, "c": 2.957}, "sites": [["Ag", "2a", 0, 0, 0], ["Au", "4g", 0.1407, 0.6407, 0], ["Zn", "4h", 0.341, 0.841, 0.5]], "relaxed_in": "r²SCAN", "starting_structure": "a calculated one from the Alexandria database"}, "ground_state": {"method": "r²SCAN", "program": "our DFT code", "energy_above_hull_meV_per_atom": 30, "magnetic_order": "none"}, "run_times": {"this_property": ["Our DFT code, r²SCAN single point with Bader charges (10 atoms, 550 k-points): 37 s on 4 vCPUs (Intel Xeon)."]}}